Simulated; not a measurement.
{"formula": "Sc2O3", "space_group": "Ia-3", "property": "the electronic and static permittivities, Born charges and optical vibrations at Γ", "method": {"name": "the dielectric response, starting from the crystal as relaxed in B3LYP", "program": "our DFT code", "run_in": "B3LYP", "as_run": ["Our DFT code calculated the response to a field and the vibrations at Γ by perturbation theory in B3LYP, for the relaxed crystal. The force constants come from a coarser k-mesh than usual, and are corrected by the change that r²SCAN shows between the two."], "by_quantity": ["birefringence: B3LYP, of the electrons alone, at long wavelengths; in size", "refractive index: B3LYP, of the electrons alone, at long wavelengths"], "in_general": "Perturbation theory gives the electronic permittivity and, except in most magnets, the Born charges. Where it can't take the ground state's functional, another stands in. Harmonic vibrations give the ions' part. Against measurements, r²SCAN's electronic permittivity was typically 5% off (HSE06's 2%), at worst 31% high or 66% low, and the top frequency 3%. Across 120 crystals, r²SCAN's static permittivity was typically 4% off below 20, and 21% above. Our DFT code gives the electrons' response and force constants. A repeat uses VASP. Our own scripts take slopes where runs give only forces or Berry phases, impose symmetry and sum rules, find the modes, and apply Gonze and Lee's formulas."}, "notes": ["Our DFT code calculated the response to a field and the vibrations at Γ by perturbation theory in B3LYP, for the relaxed crystal. The force constants come from a coarser k-mesh than usual, and are corrected by the change that r²SCAN shows between the two."], "values": {"electronic_permittivity": 3.96, "static_permittivity": 15.7, "refractive_index": 1.99, "birefringence": 0, "lowest_optical_vibration_at_Γ_in_cm⁻¹": 170, "highest_vibration_at_Γ_without_the_longitudinal_shift_in_cm⁻¹": 663, "highest_vibration_at_Γ_with_the_longitudinal_shift_in_cm⁻¹": 717}, "structure": {"cell": {"a": 9.895}, "sites": [["Sc", "8a", 0, 0, 0], ["Sc", "24d", 0.2854, 0, 0.25], ["O", "48e", 0.0957, 0.1413, 0.6313]], "relaxed_in": "B3LYP", "starting_structure": "a measured one from the Crystallography Open Database"}, "notes_on_the_results": {"notes": ["Electronic permittivity ε∞, with the ions held: 3.96. Well below the gap and above the vibrations, the mean gives a refractive index of 1.990.", "Born charges in e, as means over directions: Sc1 +3.80 (principal values +2.89, +4.25 and +4.25), Sc2 +3.67 (principal values +3.30, +3.53 and +4.18), O −2.47 (principal values −2.95, −2.28 and −2.17).", "Static permittivity, with the ions free and the cell held: 15.7. Of the 11.7 that the ions add to the mean, 4.16 comes from the vibration at 344 cm⁻¹ (kinetic energy 79% O and 21% Sc), 2.82 from that at 393 cm⁻¹ (73% O and 27% Sc) and 1.72 from that at 361 cm⁻¹ (52% O and 48% Sc). The lowest vibration that adds 0.1 or more is at 247 cm⁻¹ (94% Sc), and adds 0.50. The polar vibrations' mean frequency, weighted by what each adds and taken over inverse squares, is 341 cm⁻¹.", "Optical vibrations at Γ, without the longitudinal shift, run from 170 to 663 cm⁻¹, and number 117. The lowest one's kinetic energy is 89% Sc and 11% O, and the highest one's 89% O and 11% Sc. With the field that a long polar wave brings, the highest frequency in any direction is 717 cm⁻¹, and that vibration's kinetic energy is 69% O and 31% Sc."]}, "run_times": {"this_calculation": ["Our DFT code, B3LYP DFPT Γ-point phonons with their ground state (40 atoms, 2×2×2 k-mesh): 17 min on 16 vCPUs (AMD EPYC).", "Our DFT code, r²SCAN DFPT Γ-point phonons with their ground state, 2 runs (40 atoms): 4.2 min (3×3×3 k-mesh) and 5.0 min (2×2×2 k-mesh) on 16 vCPUs.", "Our DFT code, B3LYP single point (40 atoms, 2×2×2 k-mesh): 33 s on 16 vCPUs (AMD EPYC).", "Our DFT code, B3LYP DFPT permittivity and Born charges with their ground state (40 atoms, 2×2×2 k-mesh): 3.1 min on 16 vCPUs (AMD EPYC).", "Together these used 8.1 vCPU-hours."]}}